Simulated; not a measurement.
{"formula": "SrGa2O4", "space_group": "P2_1/c", "property": "relaxed structure and ground state", "method": {"name": "HSEsol", "program": "dft", "in_general": "The crystal is relaxed with density functional theory in a plane-wave PAW code, using HSEsol, a hybrid of PBEsol with a quarter of exact exchange at short range, with spin. DFT starts from a learned potential's guess (PET-MAD or PET-OMat) where that lies near the starting structure, and from the starting structure too where the guess goes far. A few collinear magnetic orders are tried wherever a moment survives, and the relaxation keeps the starting symmetry unless such an order lowers it. All this is at 0 K, for perfectly ordered crystals, without zero-point energy, spin–orbit coupling, a Hubbard U or long-range dispersion forces. Here r²SCAN relaxes each crystal first and searches its magnetic orders. HSEsol then relaxes it again on a coarser k-mesh, and its energy is corrected to the usual mesh by the change that r²SCAN shows between the two. In HSE06, where we tested it, that leaves an error of about 2 meV per atom in an insulator, and up to 20 in a metal. Where both functionals give a crystal no moments and a gap of over 0.15 eV, and r²SCAN shows that the coarser mesh displaces its structure, that is corrected in the same way.", "caveats": ["HSEsol keeps HSE06's screening length, which HSE06's authors chose partly by its agreement with 13 solids' measured band gaps, and this crystal may have been among them."]}, "structure": {"cell": {"a": 8.318, "b": 8.922, "c": 10.612, "beta": 94.11}, "sites": [["Sr", "4e", 0.003, 0.2125, 0.3692], ["Sr", "4e", 0.464, 0.7378, 0.1503], ["Ga", "4e", 0.1775, 0.056, 0.1404], ["Ga", "4e", 0.2211, 0.5642, 0.3695], ["Ga", "4e", 0.2943, 0.1076, 0.6202], ["Ga", "4e", 0.3045, 0.5947, 0.8903], ["O", "4e", 0.0216, 0.0115, 0.8206], ["O", "4e", 0.1524, 0.2436, 0.0752], ["O", "4e", 0.2176, 0.5656, 0.0423], ["O", "4e", 0.2274, 0.7492, 0.2923], ["O", "4e", 0.2597, 0.5853, 0.5395], ["O", "4e", 0.2826, 0.0794, 0.2987], ["O", "4e", 0.3519, 0.0594, 0.7856], ["O", "4e", 0.4899, 0.1602, 0.5658]], "relaxed_in": "HSEsol", "starting_structure": "a calculated one from the Materials Project", "before_relaxation": {"space_group": "P2_1/c", "cell": {"a": 8.396, "b": 9.012, "c": 10.71, "beta": 94}, "sites": [["Sr", "4e", 0.0044, 0.2119, 0.3685], ["Sr", "4e", 0.4641, 0.7375, 0.1508], ["Ga", "4e", 0.1777, 0.056, 0.1397], ["Ga", "4e", 0.2207, 0.5647, 0.3697], ["Ga", "4e", 0.2938, 0.1075, 0.6202], ["Ga", "4e", 0.3044, 0.5945, 0.8899], ["O", "4e", 0.0214, 0.0114, 0.8202], ["O", "4e", 0.1514, 0.244, 0.0754], ["O", "4e", 0.2165, 0.5652, 0.0418], ["O", "4e", 0.2265, 0.7496, 0.2922], ["O", "4e", 0.2607, 0.5858, 0.5396], ["O", "4e", 0.2828, 0.0796, 0.2981], ["O", "4e", 0.3519, 0.0588, 0.7857], ["O", "4e", 0.49, 0.1609, 0.5663]]}}, "values": {"volume_Å3_per_atom": 14.03, "density_g_per_cm3": 4.92, "formation_energy_eV_per_atom": -2.398, "band_gap_eV": 4.96, "least_direct_gap_eV": 4.96, "magnetic_order": "none"}, "notes_on_the_results": {"notes": ["Relaxed SrGa₂O₄: space group P2_1/c, 56 atoms in the primitive cell, 14.03 Å³ per atom, 4.92 g/cm³", "Neighbours: Sr1 has 7 O at 2.47 to 3.04 Å [2 more O at 3.45 to 3.50 Å]. Sr2 has 8 O (6 at 2.44 to 2.75 and 2 at 3.14 to 3.19 Å) [1 more O at 3.67 Å]. Ga1, Ga2, Ga3 and Ga4 have 4 O at 1.82 to 1.85 Å [GaO₄ tetrahedron, angles 101 to 123°]. O1, O5 and O8 have 2 Ga at 1.82 to 1.84 Å (118 to 132° apart) and 2 Sr (1 at 2.45 to 2.54 and 1 at 2.83 to 3.14 Å). O2 has 2 Ga at 1.82 Å (121° apart) and 1 Sr at 2.47 Å. O3, O4 and O6 have 2 Ga at 1.83 to 1.85 Å (112 to 117° apart) and 2 Sr at 2.49 to 2.76 Å. O7 has 2 Ga at 1.83 and 1.84 Å (119° apart) and 2 Sr at 2.44 and 3.19 Å. The shortest Ga–Ga distance is 3.04 Å, Sr–Ga 3.23 Å and Sr–Sr 3.88 Å.", "Formation energy: −2.398 eV per atom, from fcc Sr (space group Fm-3m, ferromagnetic in the lowest state that our search found in HSEsol, unlike the real metal), α-Ga (space group Cmce) and O₂ molecules.", "Magnetism: no moments.", "r²SCAN had relaxed the crystal to 14.35 Å³ per atom.", "Band gap (HSEsol): 4.96 eV, direct, at Γ. On this structure r²SCAN's gap is 3.97 eV, and direct."]}, "run_times": {"this_calculation": ["The learned potential PET-MAD, first guess at the structure, which DFT may not use (56 atoms): 24 s on 4 vCPUs (Intel Xeon).", "r²SCAN single point, 3 runs (56 atoms): from 17 s (12 k-points, spin-polarised) to 20 s (54 k-points) on 16 vCPUs (AMD EPYC), summing to 55 s.", "r²SCAN single point (56 atoms, 4 k-points): 27 s on 4 vCPUs (Intel Xeon).", "r²SCAN relaxation (56 atoms, 12 k-points, 4 steps): 18 s on 16 vCPUs (AMD EPYC).", "HSEsol relaxation (56 atoms, 4 k-points, 5 steps): 6.2 min on 32 vCPUs (AMD EPYC).", "r²SCAN single point with band energies, 2 runs (56 atoms, 12 k-points): 9 s (bands at 5 k-points) and 33 s (bands at 59 k-points) on 16 vCPUs (AMD EPYC).", "HSEsol single point (56 atoms, 8 k-points): 3.0 min on 32 vCPUs (AMD EPYC).", "Together these used 5.5 vCPU-hours."]}}